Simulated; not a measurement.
{"formula": "Nb2SnC", "space_group": "P6_3/mmc", "property": "vacancy", "of": {"defect": "Sn vacancy", "charge": 0}, "method": {"name": "r²SCAN supercell, relaxed in a fixed cell", "program": "dft", "known_error": "In 25 pure metals the vacancy's energy was 0.3 eV from the measured one on average and up to 1.1 eV off; no alloy or metallic compound was checked, and of magnetic compounds only two oxides, whose O vacancies were 0.3 and 0.9 eV too high."}, "notes": ["It is in a supercell of 72 atoms that repeats every 9.8 Å.", "In the compound the chemical potential of Sn is at most its element's, and wherever it is lower, the vacancy costs less by as much.", "The values leave out spin–orbit coupling."], "caution": "Some of these results are doubtful; see the notes after them.", "values": {"formation_energy_with_its_atom_put_in_its_element_eV": 1.21, "the_same_with_no_atom_moved_eV": 1.57, "element_as": "grey Sn (space group Fd-3m)", "change_of_net_moment_muB": 0.0}, "structure": {"cell": {"a": 3.265, "c": 13.789}, "sites": [["Nb", "4f", "1/3", "2/3", 0.5824], ["Sn", "2c", "1/3", "2/3", 0.25], ["C", "2a", 0, 0, 0]], "relaxed_in": "r²SCAN", "starting_structure": "a calculated one from the Materials Project"}, "ground_state": {"method": "r²SCAN", "program": "dft", "energy_above_hull_meV_per_atom": 0, "magnetic_order": "none"}, "notes_on_the_results": {"notes": ["The energy with no atom moved is rough, since it adds the gain by relaxing as found on the relaxation's coarser k-points.", "Relaxing moves the nearest atoms: 6 Nb by 0.03 Å outwards; 6 Sn by 0.13 Å inwards.", "The final run's finer k-points lowered the vacancy's energy by 0.14 eV, which is included. A learned potential (PET-OMat) gave DFT its first guess, and found no other low minimum by pushing the atoms around this vacancy."]}, "run_times": {"this_property": ["The learned potential PET-OMat, relaxations of a supercell with a vacancy (71 atoms, 1 defect position): 46 s on 16 vCPUs (AMD EPYC).", "r²SCAN relaxation in a fixed cell, 2 runs (18 k-points, 4 steps): 45 s (72 atoms) and 67 s (71 atoms) on 16 vCPUs.", "r²SCAN single point, 4 runs (71 atoms): from 37 s (18 k-points) to 2.1 min (180 k-points) on 16 vCPUs (AMD EPYC), summing to 5.4 min.", "r²SCAN single point, 2 runs (8 atoms): 8 s (162 k-points) and 18 s (1,620 k-points) on 4 vCPUs (AMD EPYC).", "Together these used 2.2 vCPU-hours.", "Its runs, timed or not, include those on the perfect crystal, but not any shared ones behind its element's energy."]}}